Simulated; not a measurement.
{"material": "amorphous SiO₂/largely crystalline HfO₂ with an oxide layer of 50% La and 50% W, at 10.9×10¹⁴ cations/cm²", "family": "thinner and thicker dipole layers between amorphous silica and largely crystalline hafnia", "design": {"dopant": "W", "codopant": "La", "share": 50, "cations": 12}, "added_cations_1e14_per_cm2": {"La": 5.44, "W": 5.44}, "method": "Learned potentials made this structure. NEP89 quenched the two films, and PET-MAD relaxed them, and then, with every mass set to 25 u, melted the middle of the stack at 5000 K, held it at 3200 K for 4.5 ps, cooled it to 1400 K in 9 ps and then to 100 K, and relaxed it. r²SCAN at 500 eV (PAW, Γ point, dipole correction) then relaxed it for up to 12 steps, towards 0.12 eV/Å. Atoms tagged 0 stayed where the potentials put them, and those tagged 2 moved as one body. The undoped stacks' and crystalline oxides' values were calculated beforehand in the DFT code, with the same PAW files. A threshold shift is the vacuum step of a blank, which is the same stack with a layer of HfO₂, less this stack's. The blank's layer has as many cations as this one. What HSE06 adds to the blank is taken from a blank with eight. No cell was tested for whether bonds still join the silica to the hafnia.", "check_against_measurements": "At this dose the method failed its check. With La, Al and Y, mean shifts from the blank were 0.37 V off, where predicting no shift gives 0.29, though the three came out in the measured order. From the stack with no layer, which wasn't the check's zero, they were 0.20 V off. The measured values were interpolated or scaled from other doses, and the other elements and quantities are unchecked at this one. Measured with La alone, in other stacks: −55 mV for each 10¹⁴/cm² (Suarez-Segovia et al., IEEE Electron Device Letters), and −0.35 V from a cap of unknown dose (Sato et al., VLSI Symposium 2008). No measured shift was compared for W.", "limits": "There is no silicon channel, gate metal or fixed charge, and the layer was put at the interface by hand. The potentials have no explicit long-range electrostatics. PET-MAD's energies favour large dipoles more than r²SCAN's do, so it probably exaggerates differences between layers. The slab's free faces can set its gap. The melt's height is fixed by an assumed volume for each oxide, which the added thickness mostly repeats.", "note": "This is one small glass. Its step scatters from glass to glass by 0.6 to 1.2 V, depending on the layer, so only the mean of many is a prediction. A state's shares are as the DFT code divides it among the atoms, and another division would give other shares.", "zero_of_the_shifts": "The blank only adds HfO₂ to HfO₂, which should shift nothing, yet its vacuum step lies 0.41 ± 0.05 V from that of the stack with no layer, for an unknown cause. So the zero of these shifts is unsure by about that much, and those from the blank were mostly more negative than the measured ones.", "threshold_shift_of_all_cells_V": {"mean": -0.725, "standard_error": 0.071, "cells": 125, "mean_from_the_stack_with_no_layer": -0.318}, "r2SCAN": {"vacuum_step_hafnia_less_silica_eV": -1.653, "slab_gap_eV": 2.207, "highest_filled_state_shares": {"O": 0.94, "Si": 0.02, "Hf": 0.0, "W": 0.0, "La": 0.03}, "lowest_empty_state_shares": {"O": 0.38, "Si": 0.0, "Hf": 0.06, "W": 0.54, "La": 0.01}, "threshold_shift_V": -0.323, "largest_force_left_eV_per_angstrom": 0.053, "dopants": {"La": {"effective_coordination_number": 5.35, "oxygen_bond_angstrom": 2.415, "share_of_its_oxygens_on_Si": 0.31, "share_of_its_oxygens_on_Hf": 0.34}, "W": {"effective_coordination_number": 4.34, "oxygen_bond_angstrom": 1.826, "share_of_its_oxygens_on_Si": 0.15, "share_of_its_oxygens_on_Hf": 0.48}}, "Si_O_Si_bridges": 41, "oxygens_on_one_Si": 14, "O_O_bonds": 0}, "structure_from_the_learned_potentials": {"cell_angstrom": [10.5, 10.5, 32.0], "elements": "O O Si O Si O O O O O Si Si O O O O O O O Si O O Si O O O O O Si O O O O Si O Si O Si O O Si O O O Si O O O Si O Si Si Si Si Si O O O O O O O O O Si Si Si Si O Si O Si Hf O O O Hf Hf O O O O O O Hf Hf O O O O O O O O O O O O O O O Hf Hf O O Hf Hf O O Hf Hf O O O Hf O O Hf Hf Hf O Hf O O O O O Hf O O Hf Hf O Hf O O O O Hf Hf O O Hf Hf O W O O W W La O O O O O O La O O W O La O O O O O O O O La O O O O La O O W O La W", "tags": "000100110111100000111011001101010000010101100100101111111100111110000000112212212121222121111221222222112111122221221122112121122211211112121112111111111111111111111111111111111111111", "positions_angstrom": [[3.497, 2.172, 6.277], [4.709, 10.22, 8.604], [0.591, 2.062, 8.639], [7.431, 2.58, 9.254], [2.102, 1.363, 6.287], [1.678, 7.81, 5.18], [0.645, 1.826, 10.262], [4.973, 5.788, 12.741], [9.574, 1.588, 8.296], [8.744, 0.63, 10.511], [6.909, 3.999, 9.754], [8.763, 5.756, 11.576], [5.629, 3.982, 10.777], [1.025, 2.388, 5.622], [9.637, 4.157, 6.37], [4.038, 8.484, 5.832], [7.383, 0.137, 8.246], [5.687, 0.768, 6.437], [4.514, 0.223, 12.747], [4.432, 4.799, 11.491], [9.753, 6.657, 10.581], [10.448, 8.305, 8.912], [4.624, 1.001, 9.629], [5.252, 7.744, 10.523], [1.365, 6.654, 7.56], [8.922, 6.267, 7.991], [7.779, 8.05, 9.653], [2.397, 7.836, 9.835], [2.509, 8.99, 5.938], [0.016, 7.286, 19.453], [2.26, 10.498, 5.412], [3.296, 0.9, 10.536], [4.19, 7.248, 8.208], [8.236, 1.189, 9.114], [9.948, 6.637, 5.645], [6.011, 10.142, 7.579], [7.526, 5.428, 5.951], [3.927, 7.184, 9.777], [5.747, 3.474, 6.352], [2.007, 6.266, 13.537], [4.978, 2.168, 6.892], [3.284, 4.085, 12.353], [8.134, 4.624, 10.6], [4.911, 2.234, 8.535], [9.001, 5.64, 6.499], [0.482, 3.834, 17.422], [5.216, 6.1, 6.312], [1.629, 1.094, 7.836], [9.225, 8.896, 16.32], [0.963, 3.523, 7.999], [6.017, 0.261, 12.15], [9.175, 7.324, 9.205], [7.179, 0.841, 17.122], [2.993, 0.417, 12.14], [6.806, 7.969, 10.995], [3.721, 5.692, 10.34], [6.729, 9.292, 11.896], [9.753, 2.246, 12.412], [6.573, 4.87, 8.405], [2.074, 9.091, 7.49], [6.255, 8.487, 17.809], [5.878, 0.942, 10.661], [10.264, 10.259, 12.215], [2.058, 1.526, 12.836], [10.079, 1.1, 11.326], [6.244, 4.941, 6.798], [4.938, 7.596, 6.84], [1.471, 7.997, 8.485], [6.199, 8.6, 7.112], [1.042, 6.544, 5.961], [1.518, 5.007, 5.677], [0.704, 3.779, 6.397], [9.84, 3.695, 22.731], [2.85, 1.22, 16.937], [6.393, 6.372, 25.005], [9.893, 3.849, 24.816], [6.501, 3.448, 22.746], [8.143, 5.257, 25.297], [8.139, 9.136, 26.751], [1.353, 8.075, 22.19], [6.393, 3.848, 24.814], [8.406, 9.526, 20.028], [2.893, 6.371, 25.007], [9.022, 7.663, 22.124], [4.642, 5.258, 25.297], [1.141, 0.009, 25.283], [8.146, 6.697, 26.817], [7.704, 10.273, 22.912], [9.892, 1.128, 24.997], [5.882, 9.936, 20.963], [2.736, 7.358, 19.573], [6.329, 2.06, 21.032], [10.025, 0.214, 21.609], [4.64, 9.137, 26.755], [4.643, 6.696, 26.82], [3.084, 9.999, 21.17], [6.39, 9.1, 24.802], [4.641, 3.883, 26.766], [9.893, 6.374, 24.996], [4.64, 1.441, 26.812], [9.893, 9.103, 24.8], [6.393, 7.846, 26.388], [8.168, 6.101, 21.421], [3.011, 2.142, 21.321], [2.893, 9.098, 24.801], [7.276, 3.204, 19.354], [8.078, 0.729, 21.07], [8.032, 10.021, 16.577], [1.68, 6.452, 17.29], [1.142, 5.257, 25.296], [9.893, 7.845, 26.382], [1.143, 3.883, 26.768], [1.142, 1.44, 26.814], [4.659, 5.011, 23.062], [2.893, 7.846, 26.388], [2.892, 1.124, 24.996], [2.342, 9.424, 12.256], [1.356, 0.861, 21.092], [9.893, 2.59, 26.395], [6.392, 2.59, 26.394], [8.048, 5.004, 23.149], [9.98, 8.792, 20.842], [8.141, 3.883, 26.77], [9.794, 3.422, 14.987], [2.891, 3.847, 24.812], [6.424, 7.132, 21.814], [7.902, 6.269, 19.348], [4.641, 0.008, 25.282], [1.138, 6.696, 26.818], [6.392, 1.124, 24.999], [4.651, 1.049, 21.619], [2.899, 3.74, 22.672], [8.142, 1.441, 26.816], [4.76, 6.007, 21.216], [4.252, 0.998, 19.375], [5.581, 3.27, 18.022], [1.189, 4.773, 23.236], [1.141, 9.136, 26.754], [1.218, 0.316, 17.838], [8.142, 0.011, 25.282], [4.615, 10.165, 23.202], [9.778, 4.906, 21.111], [6.282, 8.94, 22.678], [2.892, 2.59, 26.392], [3.077, 4.87, 20.975], [2.714, 8.996, 22.748], [4.142, 6.824, 15.306], [6.47, 4.596, 20.949], [1.438, 7.786, 18.419], [9.595, 3.01, 16.681], [0.606, 8.2, 12.63], [0.046, 9.083, 17.283], [6.329, 5.754, 16.856], [8.556, 7.465, 16.847], [2.573, 9.181, 17.722], [4.057, 7.766, 22.24], [6.99, 1.004, 13.166], [8.897, 0.812, 14.137], [8.224, 2.427, 22.829], [1.127, 1.724, 19.252], [7.112, 6.938, 17.876], [8.85, 2.501, 20.285], [4.503, 8.98, 19.209], [9.767, 5.344, 12.723], [3.135, 3.414, 18.283], [7.354, 1.22, 18.692], [5.534, 0.835, 16.934], [8.408, 3.887, 17.822], [1.66, 0.029, 23.126], [7.509, 6.796, 11.897], [3.39, 4.319, 15.158], [1.037, 3.599, 13.022], [9.652, 8.976, 14.776], [1.004, 9.719, 19.641], [10.31, 1.293, 16.732], [5.199, 6.535, 19.238], [1.013, 4.049, 19.703], [7.864, 1.969, 16.167], [4.744, 2.457, 23.064], [3.616, 5.706, 14.056], [0.792, 2.688, 21.853], [4.005, 5.402, 17.379], [4.221, 1.967, 17.893]]}, "structure_after_r2SCAN": {"cell_angstrom": [10.5, 10.5, 32.0], "elements": "O O Si O Si O O O O O Si Si O O O O O O O Si O O Si O O O O O Si O O O O Si O Si O Si O O Si O O O Si O O O Si O Si Si Si Si Si O O O O O O O O O Si Si Si Si O Si O Si Hf O O O Hf Hf O O O O O O Hf Hf O O O O O O O O O O O O O O O Hf Hf O O Hf Hf O O Hf Hf O O O Hf O O Hf Hf Hf O Hf O O O O O Hf O O Hf Hf O Hf O O O O Hf Hf O O Hf Hf O W O O W W La O O O O O O La O O W O La O O O O O O O O La O O O O La O O W O La W", "tags": "000100110111100000111011001101010000010101100100101111111100111110000000112212212121222121111221222222112111122221221122112121122211211112121112111111111111111111111111111111111111111", "positions_angstrom": [[3.497, 2.172, 6.277], [4.709, 10.22, 8.604], [0.591, 2.062, 8.639], [7.444, 2.577, 9.228], [2.102, 1.363, 6.287], [1.678, 7.81, 5.18], [0.678, 1.828, 10.258], [5.106, 5.754, 12.646], [9.574, 1.588, 8.296], [8.768, 0.602, 10.493], [6.937, 3.992, 9.731], [8.803, 5.736, 11.557], [5.65, 3.925, 10.728], [1.025, 2.388, 5.622], [9.637, 4.157, 6.37], [4.038, 8.484, 5.832], [7.383, 0.137, 8.246], [5.687, 0.768, 6.437], [4.64, 0.301, 12.79], [4.491, 4.774, 11.439], [9.783, 6.617, 10.546], [10.448, 8.305, 8.912], [4.677, 0.999, 9.638], [5.274, 7.726, 10.525], [1.365, 6.654, 7.56], [8.922, 6.267, 7.991], [7.793, 8.039, 9.654], [2.399, 7.817, 9.841], [2.509, 8.99, 5.938], [0.778, 6.973, 19.364], [2.26, 10.498, 5.412], [3.37, 0.918, 10.571], [4.19, 7.248, 8.208], [8.236, 1.189, 9.114], [9.948, 6.637, 5.645], [6.011, 10.142, 7.579], [7.526, 5.428, 5.951], [3.943, 7.181, 9.775], [5.747, 3.474, 6.352], [2.227, 6.161, 13.702], [4.978, 2.168, 6.892], [3.389, 4.056, 12.345], [8.154, 4.607, 10.591], [4.911, 2.234, 8.535], [9.001, 5.64, 6.499], [1.214, 3.497, 17.282], [5.216, 6.1, 6.312], [1.629, 1.094, 7.836], [9.943, 8.573, 16.232], [0.963, 3.523, 7.999], [6.126, 0.262, 12.158], [9.185, 7.319, 9.2], [7.913, 0.468, 17.146], [3.123, 0.402, 12.167], [6.832, 7.945, 10.999], [3.74, 5.678, 10.321], [6.764, 9.26, 11.91], [9.834, 2.058, 12.434], [6.573, 4.87, 8.405], [2.074, 9.091, 7.49], [7.062, 8.126, 17.72], [5.955, 0.91, 10.648], [10.416, 10.092, 12.036], [2.138, 1.459, 12.867], [10.144, 0.988, 11.269], [6.244, 4.941, 6.798], [4.938, 7.596, 6.84], [1.471, 7.997, 8.485], [6.199, 8.6, 7.112], [1.042, 6.544, 5.961], [1.518, 5.007, 5.677], [0.704, 3.779, 6.397], [10.619, 3.321, 22.586], [3.618, 0.883, 16.817], [7.188, 5.934, 24.886], [10.688, 3.411, 24.697], [7.276, 3.058, 22.633], [8.938, 4.819, 25.179], [8.933, 8.698, 26.632], [2.09, 7.702, 22.078], [7.188, 3.41, 24.695], [9.192, 9.172, 19.944], [3.687, 5.934, 24.888], [9.723, 7.322, 22.018], [5.437, 4.82, 25.178], [1.936, -0.429, 25.164], [8.941, 6.259, 26.699], [8.493, 9.894, 22.79], [10.687, 0.691, 24.878], [6.644, 9.542, 20.851], [3.532, 7.095, 19.52], [7.092, 1.685, 20.958], [10.814, -0.122, 21.501], [5.435, 8.699, 26.636], [5.437, 6.258, 26.702], [3.856, 9.61, 21.057], [7.184, 8.662, 24.683], [5.436, 3.445, 26.648], [10.688, 5.937, 24.877], [5.435, 1.003, 26.693], [10.688, 8.665, 24.681], [7.188, 7.409, 26.269], [8.937, 5.731, 21.305], [3.776, 1.739, 21.295], [3.687, 8.66, 24.682], [8.009, 2.871, 19.279], [8.87, 0.393, 20.963], [8.766, 9.681, 16.574], [2.468, 6.072, 17.311], [1.936, 4.819, 25.177], [10.688, 7.407, 26.264], [1.938, 3.445, 26.649], [1.937, 1.003, 26.695], [5.45, 4.607, 22.927], [3.687, 7.408, 26.27], [3.686, 0.686, 24.877], [2.576, 9.372, 12.25], [2.129, 0.507, 20.937], [10.687, 2.153, 26.277], [7.187, 2.152, 26.275], [8.827, 4.612, 23.024], [10.751, 8.44, 20.773], [8.936, 3.445, 26.651], [10.334, 3.208, 14.928], [3.685, 3.41, 24.694], [7.173, 6.729, 21.71], [8.678, 5.911, 19.24], [5.435, -0.43, 25.163], [1.932, 6.258, 26.699], [7.187, 0.686, 24.881], [5.426, 0.658, 21.544], [3.696, 3.37, 22.554], [8.937, 1.003, 26.697], [5.522, 5.638, 21.063], [4.972, 0.685, 19.32], [6.362, 2.874, 17.893], [1.982, 4.36, 23.121], [1.936, 8.698, 26.635], [1.954, -0.002, 17.673], [8.937, -0.427, 25.164], [5.406, 9.738, 23.09], [10.587, 4.602, 21.02], [7.096, 8.55, 22.553], [3.687, 2.152, 26.273], [3.855, 4.486, 20.848], [3.482, 8.597, 22.619], [4.582, 6.628, 15.279], [7.233, 4.226, 20.826], [2.226, 7.476, 18.359], [10.29, 2.698, 16.602], [0.888, 8.059, 12.546], [0.815, 8.738, 17.115], [7.082, 5.425, 16.685], [9.32, 7.116, 16.727], [3.324, 8.849, 17.599], [4.789, 7.347, 22.128], [7.159, 0.945, 13.159], [9.095, 0.514, 14.052], [9.005, 2.044, 22.729], [1.913, 1.376, 19.11], [7.878, 6.561, 17.758], [9.602, 2.217, 20.215], [5.304, 8.69, 19.049], [9.831, 5.291, 12.671], [3.912, 3.087, 18.217], [8.139, 0.852, 18.7], [6.278, 0.378, 16.97], [9.149, 3.574, 17.775], [2.446, -0.368, 23.009], [7.56, 6.778, 11.891], [3.878, 4.124, 15.1], [1.105, 3.524, 12.854], [10.206, 8.722, 14.654], [1.754, 9.382, 19.501], [11.01, 0.982, 16.634], [5.982, 6.17, 19.089], [1.77, 3.741, 19.571], [8.52, 1.631, 16.177], [5.539, 2.051, 22.99], [3.877, 5.568, 14.057], [1.542, 2.347, 21.643], [4.783, 5.054, 17.196], [4.956, 1.621, 17.814]]}, "run_times": ["melt and quench of 2 cells with the learned potential PET-MAD, 64 runs (183 atoms): 2,870 to 6,989 s each on 4 vCPUs (AMD EPYC, Intel Xeon).", "r²SCAN relaxation, 127 runs (183 atoms): 169 to 1,057 s each on 16 vCPUs (AMD EPYC, Intel Xeon).", "HSE06 single point, 3 runs (183 atoms): 567 to 1,254 s each on 16 vCPUs (AMD EPYC, Intel Xeon)."]}